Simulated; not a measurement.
{"formula": "Sr2Au3ZnSb4", "space_group": "P-4m2", "property": "electric field gradients and quadrupole couplings", "method": {"name": "r²SCAN+rVV10", "program": "dft", "known_error": "These runs use's own PAW data, which differ from the ground state's."}, "notes": ["The gradients are for atoms at rest. Vzz is the tensor's principal value of largest size. A coupling is the size of eQVzz/h, for the isotope's tabulated quadrupole moment Q (Stone, IAEA, INDC(NDS)-0833, 2021). A site's number counts its element's sites in the structure's order.", "Spin–orbit coupling is left out, which can move the gradients at and beside Au and Sb. In our tests it moved some heavy elements' by next to nothing, and Bi's in Bi₂Se₃ by over half."], "caution": "Some of these results are doubtful; see the notes after them.", "values": {"sites": {"Sr": {"Vzz_1e21_V_per_m2": 1.43, "asymmetry": 0.41, "isotope": "87Sr", "quadrupole_coupling_size_MHz": 10.6, "highest_NQR_line_MHz": 1.73}, "Au1": {"Vzz_1e21_V_per_m2": -8.05, "asymmetry": 0.0, "Vzz_axis": "along c", "isotope": "197Au", "quadrupole_coupling_size_MHz": 106, "highest_NQR_line_MHz": 53.2}, "Au2": {"Vzz_1e21_V_per_m2": -11.7, "asymmetry": 0.11, "Vzz_axis": "along c (towards a neighbouring Sb)", "isotope": "197Au", "quadrupole_coupling_size_MHz": 154, "highest_NQR_line_MHz": 77.4}, "Zn": {"Vzz_1e21_V_per_m2": -2.56, "asymmetry": 0.0, "isotope": "67Zn", "quadrupole_coupling_size_MHz": 7.54, "highest_NQR_line_MHz": 2.26}, "Sb1": {"Vzz_1e21_V_per_m2": -19.4, "asymmetry": 0.0, "isotope": "121Sb", "quadrupole_coupling_size_MHz": 254, "highest_NQR_line_MHz": 76.3}, "Sb2": {"Vzz_1e21_V_per_m2": -20.8, "asymmetry": 0.0, "isotope": "121Sb", "quadrupole_coupling_size_MHz": 273, "highest_NQR_line_MHz": 81.8}, "Sb3": {"Vzz_1e21_V_per_m2": 3.5, "asymmetry": 0.17, "isotope": "121Sb", "quadrupole_coupling_size_MHz": 46.0, "highest_NQR_line_MHz": 13.7}}}, "structure": {"cell": {"a": 4.725, "c": 11.363}, "sites": [["Sr", "2g", 0, 0.5, 0.2439], ["Au", "1a", 0, 0, 0], ["Au", "2g", 0, 0.5, 0.6388], ["Zn", "1b", 0.5, 0.5, 0], ["Sb", "1c", 0.5, 0.5, 0.5], ["Sb", "1d", 0, 0, 0.5], ["Sb", "2g", 0, 0.5, 0.8713]], "relaxed_in": "r²SCAN+rVV10", "starting_structure": "a calculated one from the Alexandria database"}, "ground_state": {"method": "r²SCAN+rVV10", "program": "dft", "energy_above_hull_meV_per_atom": 103, "magnetic_order": "none"}, "notes_on_the_results": {"notes": ["By Löwdin's projections in the DFT code, Au1's d orbitals hold 9.73 electrons, and dxy + dx²−y² − (dxz + dyz)/2 − dz² is 0.00, with z along the axis of Vzz; Au2's d orbitals hold 9.66 electrons, and dxy + dx²−y² − (dxz + dyz)/2 − dz² is +0.01, with z along the axis of Vzz. These counts move charge from anions to cations, so they compare only between sites with like neighbours, and to about 0.03 electron. A positive imbalance makes Vzz more positive, but uneven p orbitals, which aren't counted, often outweigh it.", "The gradient at Au1 and Au2 is less sure than the known error says. Those of linear gold(I) were 11 to 38% too small, and those of square-planar gold(III) up to 1.9 mm/s off, most of all where the measured one is near zero.", "At Sr, Zn, Sb1, Sb2 and Sb3, a coarser mesh of k-points may change the gradient by up to a quarter, or by 0.04 × 10²¹ V/m² where it is small."]}, "run_times": {"this_property": ["r²SCAN+rVV10 single point with electric field gradients (10 atoms, 1,440 k-points): 3.5 min on 4 vCPUs (Intel Xeon).", "r²SCAN+rVV10 single point with electric field gradients on a coarser k-mesh as a check (10 atoms, 726 k-points): 1.9 min on 4 vCPUs (Intel Xeon).", "r²SCAN+rVV10 single point (10 atoms, 384 k-points): 73 s on 4 vCPUs (Intel Xeon).", "Together these used 27 vCPU-minutes."]}}